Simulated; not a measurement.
{"formula": "InSbS", "space_group": "C2/m", "property": "point defect", "of": {"defect": "In vacancy"}, "method": {"name": "r²SCAN+rVV10 supercell at one k-point, searched from several starting structures in PBEsol, corrected for its size, and set against HSE06's band edges", "program": "VASP 6.6.1, with our DFT code for the band edges and the permittivity, and pydefect 0.10.1 for the correction", "known_error": "This sort of defect wasn't checked systematically, but donors' levels deeper than 0.1 eV were 0.4 eV from measured ones on average, and anion vacancies' 0.6 eV; formation energies were 0.5 eV off for Schottky and Frenkel pairs, nearly all in halides, and a like calculation of neutral oxygen vacancies was 0.8 eV off."}, "notes": ["Charges from +3 to −3 were calculated, in a supercell of 48 atoms whose images lie 11.2 Å apart. There, at one mean-value k-point, away from Γ, VASP relaxed 24 defect structures with PBEsol, and then, with r²SCAN+rVV10, the best at each charge that the defect held. A relaxation stops, often at its first step in the second functional, once it is predicted to gain under 4 meV more in the first or 8 meV in the second, and that gain is counted. One that runs out of steps may have up to 50 meV left. The size correction (after Kumagai and Oba) uses a static permittivity of 7.8 to 12.8 by axis.", "Only the nearest neighbours are listed, so longer bonds may be left out.", "The remaining notes are on the crystal's structure and ground state.", "Without spin–orbit coupling, a narrow gap in r²SCAN+rVV10 of a compound of Sb, Te, Hg or Tl can be too wide as well as too narrow."], "caution": "Some of these results are doubtful; see the notes after them.", "values": {"stable_charges": null, "transition_levels": null, "formation_energy_with_fermi_level_at_valence_band_top_eV": null, "formation_energy_with_fermi_level_in_mid_gap_eV": null}, "structure": {"cell": {"a": 12.235, "b": 3.984, "c": 7.87, "beta": 112.81}, "sites": [["In", "4i", 0.176, 0, 0.1063], ["Sb", "4i", 0.1584, 0, 0.448], ["S", "4i", 0.3891, 0, 0.1122]], "relaxed_in": "r²SCAN+rVV10", "starting_structure": "a calculated one from the Alexandria database"}, "ground_state": {"method": "r²SCAN+rVV10", "program": "our DFT code", "energy_above_hull_meV_per_atom": 57, "magnetic_order": "none"}, "notes_on_the_results": {"notes": ["The band edges are HSE06's, by our DFT code, 1.4 eV apart. Aligned by the mean electrostatic potential, HSE06's valence-band top lies 0.14 eV below r²SCAN+rVV10's, and its conduction-band bottom 0.17 eV above r²SCAN+rVV10's, whose gap is 1.09 eV with the supercell's settings. These values leave out spin–orbit coupling, which narrows the ground state's gap by 0.06 eV. Unless it is said below, a deep level stays put while those edges move, so its depth changes by that edge's shift.", "The defect's levels aren't settled, since at a charge of +3 the whole cell rearranged.", "The study goes on without counting those runs of the defect, so none of the numbers below is settled. That leaves no calculated state at a charge of +3, though one there may be stable. It may lie far lower, so any formation energy below may be far too high, and any charge beyond those that were calculated is a guess. As the Fermi level rises through the gap, the defect's charge goes from 0 to −1. (0/−1) is shallow: no deeper state of its hole was found, and a hydrogen-like model with a calculated band mass of 0.61 free-electron masses binds it by roughly 0.07 eV.", "At a charge of −1, one Sb atom nearby moves 1.8 Å towards the site, and then has 1 S at 2.56 Å and 2 Sb at 2.91 Å.", "Formation energy, not settled: 1.39 eV with the Fermi level in mid-gap (2.02 eV at the valence-band top and 0.68 eV at the conduction-band bottom), under the conditions of growth that favour the defect most, with a chemical potential, counted from the element at 0 K, of −0.40 eV for In, in equilibrium with elemental Sb and solid InSb from the Materials Project. These energies put the crystal 42 meV per atom above its competing phases of other formulas, so it is taken as level with them, which narrows the chemical potentials' range or fixes them.", "At a charge of +3 and +2 at least one starting structure didn't settle, or rearranged the whole cell, and is left out.", "These further numbers aren't settled. A state at a charge of +3 isn't counted, since the whole cell rearranged. If it is counted, then by r²SCAN+rVV10's own states, at +3, +2, +1, 0, −1, −2 and −3, the uncounted state at a charge of +3 misses being stable by 1.07 eV. A carrier in a wide orbital is counted from its band edge there, and moves with it from r²SCAN to HSE06. The energy of so spread a hole depends on the cell. At its one k-point, the perfect crystal's highest filled level lies 0.27 eV below the valence-band top.", "The remaining notes are on the crystal's structure and ground state.", "The crystal lies 57 meV per atom above another structure of this formula, one from our own calculations in space group Pnma."]}, "run_times": {"this_property": ["Our DFT code, r²SCAN single point, 2 runs (6 atoms): 3 s (60 k-points) and 10 s (240 k-points) on 4 vCPUs.", "Our DFT code, r²SCAN single point with band energies (6 atoms, 60 k-points, bands at 114 k-points): 4 s on 16 vCPUs (AMD EPYC).", "Our DFT code, r²SCAN single point with band energies, 4 runs (6 atoms): from 3 s (60 k-points, bands at 11 k-points) to 12 s (108 k-points, bands at 4 k-points) on 4 vCPUs, summing to 24 s.", "Our DFT code, HSE06 single point with band energies (6 atoms, 108 k-points, bands at 5 k-points): 82 s on 16 vCPUs (AMD EPYC).", "Our DFT code, r²SCAN DFPT Γ-point phonons, permittivity and Born charges with their ground state (6 atoms, 108 k-points, further k-points of its own for the field's response): 32 s on 16 vCPUs (AMD EPYC).", "pydefect, finite-size charge corrections, 28 runs: 2 to 4 s each on 4 vCPUs, summing to 72 s.", "Its runs, timed or not, include those on the perfect crystal, and any on an element, but not those behind its hull of competing phases."]}}